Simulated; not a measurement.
{"material": "BaTiO₃/SrZr₀.₅Hf₀.₅O₃ on BaTiO₃(001)", "family": "junctions of perovskite oxides", "design": {"substrate": "BaTiO3", "face": "001", "first": "BaTiO3", "second": "SrZr0.5Hf0.5O3"}, "junction": "BaTiO₃/SrZr₀.₅Hf₀.₅O₃ on BaTiO₃(001)", "structure": "perovskite", "substrate": "BaTiO₃", "face": "(001)", "method": {"program": "dft", "version": "0.2.0 for most permittivities and relaxations of superlattices", "settings": "PAW at 520 eV. Each layer is relaxed in r²SCAN as a strained bulk crystal. Its band edges are those of a dielectric-dependent hybrid, which is PBE0 with its share of exact exchange set once to the inverse of the layer's electronic permittivity in r²SCAN. r²SCAN adds the shifts from a finer k-mesh and from spin–orbit coupling. The potentials at the atoms of an r²SCAN superlattice line up the two layers, whose middles are held while the interfaces relax, and the barriers are the mean of its two interfaces'."}, "check_against_measurements": {"summary": "The barrier for holes was compared with five measured junctions (Schafranek et al., 2011; Treske et al., 2015; Baniecki et al., 2017; Kim et al., 2019; Hoffmann et al., 2026), which are too few for a verdict. Two of the five are photoemission values that their authors think 0.3 and 0.4 eV too small, and two more junctions were left out since laboratories disagree. Its mean error was 0.58 eV in a value, more than the measured values' mean size of 0.34 eV, and 0.43 eV in a change between two junctions, which beats predicting no change (0.73 eV) only through one of the five. Two barriers calculated as 1.1 eV were measured as 0.16 and 0.30 eV, and one calculated as −0.54 eV as 0.15 eV. HSE06, which hadn't been chosen beforehand, did better on the same five, with 0.37 eV in a value and 0.16 eV in a change. The barrier for electrons did worse than predicting no change, with a mean error of 1.2 eV on six junctions, whose values were derived from valence offsets and gaps, or from tunnelling fits that their authors call underestimates (Kim et al., 2017 and 2019; Cho et al., 2021). Alloys and the gaps are unchecked.", "properties": {"barrier for holes": {"bar": "missed, with too few cases, an error in a change of 0.43 eV, against a bar of 0.35 and 0.73 for predicting no change, and an error in a value of 0.58 eV, against a bar of 0.17", "least_change_taken_as_resolved": "0.75 eV"}}, "failed": {"barrier for electrons": "an error in a change of 0.83 eV, against a bar of 0.13 and 0.27 for predicting no change"}}, "warnings": "An alloy is one small ordered cell, the interfaces are undoped, and the atoms don't vibrate. Whether a layer could be grown, or would relax its strain, separate or take another structure, is untested. Each bulk layer keeps a centre of inversion, so a ferroelectric is calculated unpolarised. The superlattice's free planes can polarise. In five junctions with a titanate, barring their moves in the plane changed the r²SCAN line-up by up to 0.05 eV. Relaxed in the DFT code's r²SCAN, eleven alloys' lattice constants lay from 0.1% below to 0.8% above the interpolated ones, so an alloy's strains can be out by that much. Two B cations in equal amounts are in rock-salt order, whose gap may be far from a random alloy's. The layers share an AO plane at one interface and a BO₂ plane at the other, and the barriers are the mean of the two. Those planes leave no charge even where the cations' valences differ, so any electron gas is left out.", "definitions": "The barrier for electrons is the second layer's conduction edge less the first's, and that for holes is the first's valence edge less the second's. Of the four methods, the last is the result, and the only one that the check against measurements speaks of. The substrate only sets the lattice in the plane. Strain is positive under tension, against a lattice that in an alloy is interpolated linearly between calculated ones.", "barriers_from_the_first_layer_into_the_second_eV": {"r²SCAN": {"electrons": 1.936, "holes": 0.354}, "HSE06": {"electrons": 1.901, "holes": 0.406}, "dielectric-dependent hybrid": {"electrons": 2.144, "holes": 0.824}, "that hybrid with spin–orbit coupling": {"electrons": 2.108, "holes": 0.792}}, "calculated_alignment": "straddling (type I)", "layers": [{"material": "BaTiO₃", "is_an_ordered_model_of_an_alloy": false, "strains_along_the_cell_vectors_in_the_plane_percent": [0.0, 0.0], "principal_strains_in_the_plane_percent": [0.0, 0.0], "strain_along_the_growth_percent": -0.01, "mean_bonds_A": {"Ti–O": 1.997}, "mean_B_O_B_angles_degrees": {"in the plane": 180.0, "across the plane": 180.0}, "electronic_permittivity_r2scan": 6.04, "share_of_exact_exchange": 0.165, "orbitals_of_the_edges_r2scan": {"valence": {"O 2p": 1.0}, "conduction": {"Ti 3d": 1.0}}, "gap_eV": {"r²SCAN": 2.173, "HSE06": 3.222, "dielectric-dependent hybrid": 3.203, "that hybrid with spin–orbit coupling": 3.187}, "structure_before_relaxing_A": {"symbols": ["O", "O", "O", "O", "O", "O", "O", "O", "O", "O", "O", "O", "Ti", "Ti", "Ti", "Ti", "Ba", "Ba", "Ba", "Ba"], "cell": [[5.649, 0.0, 0.0], [0.0, 5.649, 0.0], [0.0, 0.0, 7.988]], "positions": [[1.271025, 1.553475, -0.199722], [4.095525, 1.271025, 0.199722], [1.553475, 4.377975, -0.199722], [4.377975, 4.095525, 0.199722], [0.282418, 0.0, 1.997], [2.542082, 2.8245, 1.997], [1.271025, 1.553475, 4.193722], [4.095525, 1.271025, 3.794278], [1.553475, 4.377975, 4.193722], [4.377975, 4.095525, 3.794278], [-0.282418, 0.0, 5.991], [3.106918, 2.8245, 5.991], [0.0, 0.0, 0.0], [2.8245, 2.8245, 0.0], [0.0, 0.0, 3.994], [2.8245, 2.8245, 3.994], [2.8245, 0.0, 1.997], [0.0, 2.8245, 1.997], [2.8245, 0.0, 5.991], [0.0, 2.8245, 5.991]]}, "structure_after_relaxing_A": {"symbols": ["O", "O", "O", "O", "O", "O", "O", "O", "O", "O", "O", "O", "Ti", "Ti", "Ti", "Ti", "Ba", "Ba", "Ba", "Ba"], "cell": [[5.649, 0.0, 0.0], [0.0, 5.649, 0.0], [0.0, 0.0, 7.987592]], "positions": [[1.412402, 1.412211, 7.987475], [4.236902, 1.412289, 0.000116], [1.412098, 4.236711, 7.987475], [4.236598, 4.236789, 0.000116], [0.000198, -4.3e-05, 1.996898], [2.824302, 2.824457, 1.996898], [1.412402, 1.412211, 3.993912], [4.236902, 1.412289, 3.99368], [1.412098, 4.236711, 3.993912], [4.236598, 4.236789, 3.99368], [5.648802, 4.3e-05, 5.990694], [2.824698, 2.824543, 5.990694], [0.0, 0.0, -0.0], [2.8245, 2.8245, -0.0], [-0.0, 0.0, 3.993796], [2.8245, 2.8245, 3.993796], [2.824537, -9e-06, 1.996898], [-3.7e-05, 2.824491, 1.996898], [2.824463, 9e-06, 5.990694], [3.7e-05, 2.824509, 5.990694]]}}, {"material": "SrZr₀.₅Hf₀.₅O₃", "is_an_ordered_model_of_an_alloy": true, "strains_along_the_cell_vectors_in_the_plane_percent": [-2.54, -2.54], "principal_strains_in_the_plane_percent": [-2.54, -2.54], "strain_along_the_growth_percent": 2.58, "mean_bonds_A": {"Zr–O": 2.081, "Hf–O": 2.066}, "mean_B_O_B_angles_degrees": {"in the plane": 152.0, "across the plane": 175.3}, "electronic_permittivity_r2scan": 4.19, "share_of_exact_exchange": 0.239, "orbitals_of_the_edges_r2scan": {"valence": {"O 2p": 0.984, "Zr 4p": 0.005, "Hf 4f": 0.005}, "conduction": {"O 2p": 0.036, "Zr 4d": 0.564, "Hf 5d": 0.396}}, "gap_eV": {"r²SCAN": 4.463, "HSE06": 5.529, "dielectric-dependent hybrid": 6.172, "that hybrid with spin–orbit coupling": 6.088}, "structure_before_relaxing_A": {"symbols": ["O", "O", "O", "O", "O", "O", "O", "O", "O", "O", "O", "O", "Zr", "Hf", "Hf", "Zr", "Sr", "Sr", "Sr", "Sr"], "cell": [[5.649, 0.0, 0.0], [0.0, 5.649, 0.0], [0.0, 0.0, 8.324325]], "positions": [[1.271025, 1.553475, -0.208103], [4.095525, 1.271025, 0.208103], [1.553475, 4.377975, -0.208103], [4.377975, 4.095525, 0.208103], [0.282458, 0.0, 2.081081], [2.542042, 2.8245, 2.081081], [1.553475, 1.271025, 4.370265], [4.377975, 1.553475, 3.95406], [1.271025, 4.095525, 4.370265], [4.095525, 4.377975, 3.95406], [-0.282458, 0.0, 6.243244], [3.106958, 2.8245, 6.243244], [0.0, 0.0, 0.0], [2.8245, 2.8245, 0.0], [0.0, 0.0, 4.162162], [2.8245, 2.8245, 4.162162], [2.8245, 0.0, 2.081081], [0.0, 2.8245, 2.081081], [2.8245, 0.0, 6.243244], [0.0, 2.8245, 6.243244]]}, "structure_after_relaxing_A": {"symbols": ["O", "O", "O", "O", "O", "O", "O", "O", "O", "O", "O", "O", "Zr", "Hf", "Hf", "Zr", "Sr", "Sr", "Sr", "Sr"], "cell": [[5.649, 0.0, 0.0], [0.0, 5.649, 0.0], [0.001609, -0.012699, 8.408846]], "positions": [[1.068333, 1.754505, 8.355201], [3.881798, 1.066647, 0.053821], [1.768811, 4.569654, 8.355025], [4.582275, 3.881796, 0.053645], [0.086909, -0.004623, 2.111392], [2.738396, 2.822774, 2.093031], [1.75858, 1.050947, 4.258068], [4.592507, 1.751503, 4.150602], [1.058102, 3.884798, 4.258244], [3.892029, 4.585355, 4.150778], [5.5637, -0.008076, 6.297455], [2.912213, 2.813528, 6.315815], [-0.0, -0.0, 0.0], [2.8245, 2.8245, -0.0], [0.000804, -0.006349, 4.204423], [2.825304, 2.818151, 4.204423], [2.805311, -0.00376, 2.10215], [0.019993, 2.82191, 2.102273], [2.845298, -0.008939, 6.306696], [-0.018385, 2.814391, 6.306573]]}}], "superlattice": {"thicknesses_A": {"BaTiO₃": 22.0, "SrZr₀.₅Hf₀.₅O₃": 27.3}, "atoms_held": [1, 3, 6, 8, 11, 14, 17, 20, 23, 26, 29, 31, 34, 36, 39, 42, 45, 48, 51, 53, 56, 59, 63, 66, 70, 73, 76, 79, 82, 85, 89, 92, 95, 98, 102, 105, 108, 111, 115, 118], "structure_before_relaxing_A": {"symbols": ["O", "O", "O", "O", "O", "O", "O", "O", "O", "O", "O", "O", "O", "O", "O", "O", "O", "O", "O", "O", "O", "O", "O", "O", "O", "O", "O", "O", "O", "O", "O", "O", "O", "Ti", "Ti", "Ti", "Ti", "Ti", "Ti", "Ti", "Ti", "Ti", "Ti", "Ti", "Ba", "Ba", "Ba", "Ba", "Ba", "Ba", "Ba", "Ba", "Ba", "Ba", "Ba", "O", "O", "O", "O", "O", "O", "O", "O", "O", "O", "O", "O", "O", "O", "O", "O", "O", "O", "O", "O", "O", "O", "O", "O", "O", "O", "O", "O", "O", "O", "O", "O", "O", "O", "O", "O", "O", "O", "O", "Zr", "Zr", "Zr", "Hf", "Hf", "Hf", "Hf", "Hf", "Hf", "Hf", "Zr", "Zr", "Zr", "Sr", "Sr", "Sr", "Sr", "Sr", "Sr", "Sr", "Sr", "Sr", "Sr", "Sr", "Sr", "Sr"], "cell": [[5.649, 0.0, 0.0], [0.0, 5.649, 0.0], [0.005229, -0.041272, 49.294628]], "positions": [[1.417631, 1.370939, 49.294511], [1.412402, 1.412211, 7.987475], [1.412402, 1.412211, 15.975067], [4.236902, 1.412289, 7.987708], [4.236902, 1.412289, 15.9753], [1.417327, 4.195439, 49.294511], [1.412098, 4.236711, 7.987475], [1.412098, 4.236711, 15.975067], [4.236598, 4.236789, 7.987708], [4.236598, 4.236789, 15.9753], [5.649198, -4.3e-05, 1.996898], [5.649198, -4.3e-05, 9.98449], [5.649198, -4.3e-05, 17.972082], [2.824302, 2.824457, 1.996898], [2.824302, 2.824457, 9.98449], [2.824302, 2.824457, 17.972082], [1.412402, 1.412211, 3.993912], [1.412402, 1.412211, 11.981504], [1.412402, 1.412211, 19.969096], [4.236902, 1.412289, 3.99368], [4.236902, 1.412289, 11.981272], [4.236902, 1.412289, 19.968864], [1.412098, 4.236711, 3.993912], [1.412098, 4.236711, 11.981504], [1.412098, 4.236711, 19.969096], [4.236598, 4.236789, 3.99368], [4.236598, 4.236789, 11.981272], [4.236598, 4.236789, 19.968864], [5.648802, 4.3e-05, 5.990694], [5.648802, 4.3e-05, 13.978286], [2.824698, 2.824543, 5.990694], [2.824698, 2.824543, 13.978286], [2.824698, 2.824543, 21.965878], [-0.0, -0.0, 0.0], [5.649, -0.0, 7.987592], [5.649, -0.0, 15.975184], [2.8245, 2.8245, 7.987592], [2.8245, 2.8245, 15.975184], [5.649, -0.0, 3.993796], [5.649, -0.0, 11.981388], [5.649, -0.0, 19.96898], [2.8245, 2.8245, 3.993796], [2.8245, 2.8245, 11.981388], [2.8245, 2.8245, 19.96898], [2.824537, -9e-06, 1.996898], [2.824537, -9e-06, 9.98449], [2.824537, -9e-06, 17.972082], [5.648963, 2.824491, 1.996898], [5.648963, 2.824491, 9.98449], [5.648963, 2.824491, 17.972082], [2.824463, 9e-06, 5.990694], [2.824463, 9e-06, 13.978286], [5.649037, 2.824509, 5.990694], [5.649037, 2.824509, 13.978286], [5.649037, 2.824509, 21.965878], [1.067126, 1.764029, 24.014444], [1.068735, 1.75133, 32.42329], [1.070344, 1.738631, 40.832136], [3.8822, 1.063472, 24.12191], [3.883809, 1.050773, 32.530756], [3.885418, 1.038074, 40.939602], [3.881798, 1.066647, 0.053821], [1.767604, 4.579178, 24.014268], [1.769213, 4.566479, 32.423114], [1.770822, 4.55378, 40.83196], [4.582677, 3.878621, 24.121734], [4.584286, 3.865922, 32.53058], [4.585895, 3.853223, 40.939426], [4.582275, 3.881796, 0.053645], [0.087311, -0.007798, 26.179481], [0.08892, -0.020497, 34.588327], [0.090529, -0.033196, 42.997173], [2.738798, 2.819599, 26.16112], [2.740407, 2.8069, 34.569966], [2.742016, 2.794201, 42.978812], [1.758982, 1.047772, 28.326157], [1.760591, 1.035073, 36.735003], [1.7622, 1.022374, 45.143849], [4.592909, 1.748328, 28.218691], [4.594518, 1.735629, 36.627537], [4.596127, 1.72293, 45.036383], [1.058504, 3.881623, 28.326333], [1.060113, 3.868924, 36.735179], [1.061722, 3.856225, 45.144025], [3.892431, 4.58218, 28.218867], [3.89404, 4.569481, 36.627713], [3.895649, 4.556782, 45.036559], [5.562493, 0.001448, 21.956698], [5.564102, -0.011251, 30.365544], [5.565711, -0.02395, 38.77439], [5.56732, -0.036649, 47.183236], [2.912615, 2.810353, 30.383904], [2.914224, 2.797654, 38.79275], [2.915833, 2.784955, 47.201596], [5.649402, -0.003175, 24.068089], [5.651011, -0.015874, 32.476935], [5.65262, -0.028573, 40.885781], [2.824902, 2.821325, 24.068089], [2.826511, 2.808626, 32.476935], [2.82812, 2.795927, 40.885781], [2.8245, 2.8245, -0.0], [5.650206, -0.009524, 28.272512], [5.651815, -0.022223, 36.681358], [5.653424, -0.034922, 45.090204], [2.825706, 2.814976, 28.272512], [2.827315, 2.802277, 36.681358], [2.828924, 2.789578, 45.090204], [2.805713, -0.006935, 26.170239], [2.807322, -0.019634, 34.579085], [2.808931, -0.032333, 42.987931], [0.020395, 2.818735, 26.170362], [0.022004, 2.806036, 34.579208], [0.023613, 2.793337, 42.988054], [2.844091, 0.000585, 21.965939], [2.8457, -0.012114, 30.374785], [2.847309, -0.024813, 38.783631], [2.848918, -0.037512, 47.192477], [5.631017, 2.811216, 30.374662], [5.632626, 2.798517, 38.783508], [5.634235, 2.785818, 47.192354]]}, "structure_after_relaxing_A": {"symbols": ["O", "O", "O", "O", "O", "O", "O", "O", "O", "O", "O", "O", "O", "O", "O", "O", "O", "O", "O", "O", "O", "O", "O", "O", "O", "O", "O", "O", "O", "O", "O", "O", "O", "Ti", "Ti", "Ti", "Ti", "Ti", "Ti", "Ti", "Ti", "Ti", "Ti", "Ti", "Ba", "Ba", "Ba", "Ba", "Ba", "Ba", "Ba", "Ba", "Ba", "Ba", "Ba", "O", "O", "O", "O", "O", "O", "O", "O", "O", "O", "O", "O", "O", "O", "O", "O", "O", "O", "O", "O", "O", "O", "O", "O", "O", "O", "O", "O", "O", "O", "O", "O", "O", "O", "O", "O", "O", "O", "O", "Zr", "Zr", "Zr", "Hf", "Hf", "Hf", "Hf", "Hf", "Hf", "Hf", "Zr", "Zr", "Zr", "Sr", "Sr", "Sr", "Sr", "Sr", "Sr", "Sr", "Sr", "Sr", "Sr", "Sr", "Sr", "Sr"], "cell": [[5.649, 0.0, 0.0], [0.0, 5.649, 0.0], [0.005229, -0.041272, 49.294628]], "positions": [[1.315078, 1.387592, 49.139692], [1.412402, 1.412211, 7.987475], [1.467847, 1.432003, 15.982792], [4.236902, 1.412289, 7.987708], [4.29443, 1.392426, 15.985127], [1.435968, 4.295937, 49.139964], [1.412098, 4.236711, 7.987475], [1.469439, 4.218184, 15.980937], [4.236598, 4.236789, 7.987708], [4.295614, 4.253518, 15.984238], [5.660192, -0.016947, 1.99269], [5.649198, -4.3e-05, 9.98449], [5.657465, -0.004442, 17.98023], [2.8137, 2.802025, 2.012104], [2.824302, 2.824457, 9.98449], [2.823695, 2.824853, 17.979759], [1.398155, 1.357252, 3.985462], [1.412402, 1.412211, 11.981504], [1.391445, 1.367396, 20.004629], [4.258979, 1.363118, 3.978336], [4.236902, 1.412289, 11.981272], [4.193196, 1.431115, 19.983159], [1.430087, 4.178536, 3.986709], [1.412098, 4.236711, 11.981504], [1.367628, 4.251685, 20.008544], [4.211656, 4.184151, 3.979844], [4.236598, 4.236789, 11.981272], [4.164328, 4.23798, 19.998332], [5.647973, -0.013802, 6.002729], [5.648802, 4.3e-05, 13.978286], [2.825677, 2.809727, 5.991537], [2.824698, 2.824543, 13.978286], [2.824958, 2.797224, 21.951771], [-0.009046, -0.000338, -0.149416], [5.649, 0.0, 7.987592], [5.55218, -0.001303, 15.980833], [2.8245, 2.8245, 7.987592], [2.726021, 2.824027, 15.981809], [5.650349, 0.102272, 3.950348], [5.649, 0.0, 11.981388], [5.755135, 0.001401, 19.987741], [2.82171, 2.925369, 4.011193], [2.8245, 2.8245, 11.981388], [2.927492, 2.825018, 19.989515], [2.823925, 0.013756, 1.992813], [2.824537, -9e-06, 9.98449], [2.828029, -0.00057, 17.974232], [5.646271, 2.843922, 1.992708], [5.648963, 2.824491, 9.98449], [5.650171, 2.824169, 17.976066], [2.824924, 0.018324, 6.001726], [2.824463, 9e-06, 13.978286], [5.648101, 2.840341, 6.001515], [5.649037, 2.824509, 13.978286], [5.674535, 2.829025, 21.93949], [1.097867, 1.735703, 24.166099], [1.068735, 1.75133, 32.42329], [1.070004, 1.735668, 40.835006], [3.902773, 1.082481, 24.062572], [3.883809, 1.050773, 32.530756], [3.884822, 1.035602, 40.939002], [4.217098, 1.307189, -0.109389], [1.761643, 4.572441, 23.972151], [1.769213, 4.566479, 32.423114], [1.769342, 4.551678, 40.834066], [4.551361, 3.913309, 24.188834], [4.584286, 3.865922, 32.53058], [4.585994, 3.851133, 40.937793], [4.339792, 4.21524, -0.109022], [0.066528, -0.036388, 26.187798], [0.08892, -0.020497, 34.588327], [0.080475, -0.035525, 43.003509], [2.769119, 2.841063, 26.16786], [2.740407, 2.8069, 34.569966], [2.749006, 2.794629, 42.97217], [1.757737, 1.051768, 28.303288], [1.760591, 1.035073, 36.735003], [1.768335, 1.007646, 45.137219], [4.593472, 1.749166, 28.233502], [4.594518, 1.735629, 36.627537], [4.600672, 1.719173, 45.051405], [1.059955, 3.883496, 28.34239], [1.060113, 3.868924, 36.735179], [1.05146, 3.843786, 45.138124], [3.888853, 4.588428, 28.233987], [3.89404, 4.569481, 36.627713], [3.892892, 4.556975, 45.052267], [5.586642, 0.003796, 21.93711], [5.572501, -0.006092, 30.369092], [5.565711, -0.02395, 38.77439], [5.603324, -0.035858, 47.203412], [2.909507, 2.80197, 30.386919], [2.914224, 2.797654, 38.79275], [2.887288, 2.789536, 47.16175], [5.656954, -0.003167, 24.084655], [5.651011, -0.015874, 32.476935], [5.651727, -0.030928, 40.885768], [2.82636, 2.824055, 24.080745], [2.826511, 2.808626, 32.476935], [2.827976, 2.793737, 40.881469], [2.821015, 2.82402, -0.078727], [5.649587, -0.008676, 28.277331], [5.651815, -0.022223, 36.681358], [5.654251, -0.041593, 45.092187], [2.827416, 2.819586, 28.276188], [2.827315, 2.802277, 36.681358], [2.82662, 2.783005, 45.075936], [2.814366, -0.002606, 26.146822], [2.807322, -0.019634, 34.579085], [2.81133, -0.039614, 42.989849], [0.01476, 2.831385, 26.20359], [0.022004, 2.806036, 34.579208], [0.019317, 2.786664, 42.989781], [2.876938, 0.006624, 21.878627], [2.840235, -0.004871, 30.371574], [2.847309, -0.024813, 38.783631], [2.833845, -0.051147, 47.226883], [5.630555, 2.812341, 30.380955], [5.632626, 2.798517, 38.783508], [5.641819, 2.773904, 47.226985]]}}, "run_times": ["r²SCAN relaxation of a strained layer in the DFT code, 4 runs (20 atoms): 22 to 59 s each on 16 vCPUs (AMD EPYC).", "r²SCAN bands and permittivity of a strained layer in the DFT code, 2 runs (20 atoms): 106 to 249 s each on 16 vCPUs (Intel Xeon).", "r²SCAN, HSE06, dielectric-dependent hybrid and spin–orbit levels of a strained layer in the DFT code, 2 runs (20 atoms): 122 to 288 s each on 16 vCPUs (AMD EPYC).", "r²SCAN relaxation of the superlattice (120 atoms): 509 s on 16 vCPUs (Intel Xeon)."]}